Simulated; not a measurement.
{"material": "amorphous SiO₂/largely crystalline HfO₂ with an oxide layer of 75% Ba and 25% Nb", "family": "dipole layers between amorphous silica and largely crystalline hafnia", "design": {"dopant": "Nb", "codopant": "Ba", "share": 75}, "added_cations_1e14_per_cm2": {"Ba": 5.44, "Nb": 1.81}, "method": "Learned potentials made this structure. NEP89 quenched the two films, and PET-MAD relaxed them, and then, with every mass set to 25 u, melted the middle of the stack at 5000 K, held it at 3200 K for 4.5 ps, cooled it to 1400 K in 9 ps and then to 100 K, and relaxed it. r²SCAN at 500 eV (PAW, Γ point, dipole correction) then relaxed it for up to 12 steps, towards 0.12 eV/Å. Atoms tagged 0 stayed where the potentials put them, and those tagged 2 moved as one body. The undoped stacks' and crystalline oxides' values were calculated beforehand in the DFT code, with the same PAW files. A threshold shift is the vacuum step of a blank, which is the same stack with a layer of HfO₂, less this stack's.", "check_against_measurements": "This method missed its check: for six elements, differences between mean shifts were 0.32 V off, where 0.25 was allowed and predicting no change gives 0.44. That supports a large change's direction, and not its size. The other quantities are unchecked. No measured shift was compared for Ba. No measured shift was compared for Nb.", "limits": "There is no silicon channel, gate metal or fixed charge, and the layer was put at the interface by hand. The potentials have no explicit long-range electrostatics. PET-MAD's energies favour large dipoles more than r²SCAN's do, so it probably exaggerates differences between layers. The slab's free faces can set its gap. The melt's height is fixed by an assumed volume for each oxide, which the added thickness mostly repeats.", "note": "This is one small glass. Its step scatters from glass to glass by 0.6 to 1.2 V, depending on the layer, so only the mean of many is a prediction. A state's shares are as the DFT code divides it among the atoms, and another division would give other shares.", "zero_of_the_shifts": "The blank only adds HfO₂ to HfO₂, which should shift nothing, yet its vacuum step lies 0.26 ± 0.05 V from that of the stack with no layer, for an unknown cause. So the zero of these shifts is unsure by about that much, and those from the blank were mostly more negative than the measured ones.", "threshold_shift_of_all_cells_V": {"mean": -1.18, "standard_error": 0.075, "cells": 127, "mean_from_the_stack_with_no_layer": -0.92}, "r2SCAN": {"vacuum_step_hafnia_less_silica_eV": 0.175, "slab_gap_eV": 2.802, "highest_filled_state_shares": {"Si": 0.0, "O": 0.95, "Hf": 0.05, "Ba": 0.0, "Nb": 0.0}, "lowest_empty_state_shares": {"Si": 0.02, "O": 0.32, "Hf": 0.02, "Ba": 0.01, "Nb": 0.63}, "threshold_shift_V": -2.577, "largest_force_left_eV_per_angstrom": 0.721, "dopants": {"Ba": {"effective_coordination_number": 6.04, "oxygen_bond_angstrom": 2.715, "share_of_its_oxygens_on_Si": 0.49, "share_of_its_oxygens_on_Hf": 0.51}, "Nb": {"effective_coordination_number": 4.39, "oxygen_bond_angstrom": 1.929, "share_of_its_oxygens_on_Si": 0.45, "share_of_its_oxygens_on_Hf": 0.27}}, "Si_O_Si_bridges": 42, "oxygens_on_one_Si": 12, "O_O_bonds": 0}, "structure_from_the_learned_potentials": {"cell_angstrom": [10.5, 10.5, 30.0], "elements": "Si O O O O O Si Si Si O O Si O O O O Si O Si O O Si Si O O O Si O O Si O O Si Si O Si O Si O O Si Si Si O O O O O Si O O O O O O O O O Si O O O Si O Si O Si O O O Si O Hf Hf Hf O O O O O O O O O O O O Hf Hf Hf O O Hf Hf Hf O Hf Hf O Hf Hf O O O O O Hf O O O Hf Hf O Hf O O O Hf O Hf O O O O O O O O Hf O O O O O O Hf Hf Hf O Hf O O O O O Ba Ba O O O O Ba O O O Ba O Ba Nb O Ba Nb O", "tags": "1110001011101001010110000001010001111000110010010101001010110110100101012222112221122111111211222121212111221111211122122111122222122121222111221111111111111111111", "positions_angstrom": [[9.41, 5.256, 11.573], [8.861, 5.246, 10.028], [5.554, 9.045, 10.42], [1.648, 9.165, 5.766], [3.771, 7.743, 5.388], [7.476, 1.032, 6.029], [3.787, 2.462, 12.71], [8.667, 5.42, 8.442], [3.168, 4.884, 15.825], [3.392, 1.328, 13.724], [2.836, 5.7, 11.68], [5.131, 8.196, 6.175], [1.47, 8.595, 15.591], [7.151, 5.95, 8.322], [3.136, 3.356, 7.332], [3.45, 5.609, 14.3], [9.757, 3.975, 6.42], [8.286, 4.494, 12.467], [4.71, 3.02, 7.304], [4.007, 2.223, 11.108], [1.996, 4.149, 9.663], [0.182, 9.459, 6.382], [2.316, 7.725, 6.085], [6.136, 0.165, 8.052], [9.752, 8.157, 6.045], [8.655, 4.036, 7.609], [6.038, 0.501, 6.492], [3.063, 9.832, 11.385], [9.465, 2.635, 5.615], [1.925, 4.387, 11.303], [4.958, 1.707, 6.366], [1.26, 6.576, 5.665], [10.224, 6.617, 6.23], [4.068, 8.705, 11.119], [6.349, 3.592, 10.946], [5.392, 2.458, 10.358], [8.314, 1.447, 11.909], [5.891, 5.716, 7.334], [1.317, 1.88, 8.633], [0.708, 3.971, 7.137], [6.374, 10.249, 9.62], [3.016, 6.552, 13.061], [0.189, 0.71, 8.792], [9.818, 6.382, 7.801], [9.211, 9.507, 12.155], [0.458, 9.828, 7.958], [9.933, 0.17, 5.666], [6.124, 1.044, 10.503], [9.016, 1.282, 6.383], [2.414, 3.366, 12.457], [6.062, 6.858, 6.16], [10.299, 0.511, 10.355], [9.345, 1.273, 8.003], [4.539, 5.926, 8.225], [3.639, 7.518, 10.066], [2.402, 7.455, 7.695], [9.456, 6.827, 11.939], [9.585, 5.311, 5.492], [0.688, 7.458, 14.731], [1.68, 7.401, 13.355], [4.741, 8.423, 7.746], [4.276, 7.672, 12.57], [8.868, 8.05, 12.838], [5.104, 2.772, 8.848], [8.86, 0.154, 11.071], [5.697, 9.625, 5.669], [1.774, 3.389, 8.202], [0.357, 4.608, 11.639], [5.662, 4.224, 6.734], [4.539, 4.202, 16.45], [3.788, 7.325, 8.502], [7.944, 9.946, 9.919], [4.487, 4.613, 24.172], [7.987, 9.866, 24.19], [6.237, 1.949, 23.075], [7.987, 0.834, 22.798], [3.06, 9.68, 20.337], [2.696, 7.225, 20.997], [6.239, 8.571, 24.559], [4.488, 3.36, 22.587], [7.991, 8.615, 22.605], [6.348, 6.301, 17.18], [4.564, 8.528, 15.886], [6.235, 5.76, 24.605], [6.234, 0.515, 24.611], [2.941, 10.271, 17.55], [6.271, 2.11, 20.966], [4.528, 3.192, 20.414], [4.474, 8.25, 20.503], [4.843, 5.413, 18.078], [6.272, 7.279, 20.994], [4.487, 0.833, 22.79], [7.928, 3.613, 20.338], [9.783, 1.186, 19.238], [4.487, 9.867, 24.187], [0.987, 0.834, 22.791], [0.987, 4.615, 24.177], [6.502, 0.818, 19.219], [4.489, 8.613, 22.604], [6.223, 8.322, 17.381], [7.986, 4.613, 24.175], [7.628, 2.604, 14.491], [2.737, 0.517, 24.608], [9.075, 4.953, 19.66], [5.938, 9.596, 20.067], [1.404, 7.859, 18.55], [2.739, 7.203, 23.084], [9.734, 3.321, 24.55], [6.079, 4.347, 19.485], [7.859, 8.052, 18.51], [2.595, 0.842, 19.246], [1.167, 8.528, 20.384], [9.74, 8.574, 24.561], [7.903, 8.479, 20.408], [9.79, 7.725, 20.865], [6.411, 10.46, 17.416], [7.988, 6.089, 22.792], [9.736, 1.952, 23.079], [3.056, 6.138, 16.868], [9.739, 7.204, 23.085], [2.739, 5.762, 24.605], [8.355, 10.395, 19.907], [0.731, 10.425, 19.846], [9.643, 2.405, 20.871], [4.482, 7.602, 18.538], [2.738, 3.322, 24.543], [0.982, 3.361, 22.593], [9.738, 0.516, 24.612], [2.737, 1.95, 23.073], [7.987, 3.361, 22.59], [1.252, 2.232, 18.49], [9.737, 5.762, 24.605], [0.989, 6.086, 22.791], [9.948, 0.96, 17.285], [0.988, 8.612, 22.603], [5.832, 8.633, 14.302], [0.987, 9.868, 24.186], [6.238, 7.204, 23.084], [6.236, 3.319, 24.544], [2.748, 8.307, 17.131], [7.234, 8.382, 15.639], [2.824, 2.135, 20.91], [4.488, 6.086, 22.786], [2.737, 8.574, 24.557], [0.322, 1.542, 14.885], [4.664, 1.455, 15.955], [8.515, 0.212, 15.444], [6.11, 10.449, 14.083], [7.28, 7.796, 12.93], [2.107, 3.667, 15.867], [5.287, 3.03, 13.221], [8.992, 5.984, 17.231], [3.532, 4.619, 19.478], [7.941, 2.243, 18.831], [4.566, 1.7, 18.951], [1.052, 4.5, 20.235], [9.769, 3.63, 16.618], [6.195, 6.097, 11.072], [0.559, 2.461, 16.461], [9.806, 8.229, 14.158], [1.414, 10.42, 13.227], [7.246, 2.834, 12.814], [0.349, 6.108, 15.405]]}, "structure_after_r2SCAN": {"cell_angstrom": [10.5, 10.5, 30.0], "elements": "Si O O O O O Si Si Si O O Si O O O O Si O Si O O Si Si O O O Si O O Si O O Si Si O Si O Si O O Si Si Si O O O O O Si O O O O O O O O O Si O O O Si O Si O Si O O O Si O Hf Hf Hf O O O O O O O O O O O O Hf Hf Hf O O Hf Hf Hf O Hf Hf O Hf Hf O O O O O Hf O O O Hf Hf O Hf O O O Hf O Hf O O O O O O O O Hf O O O O O O Hf Hf Hf O Hf O O O O O Ba Ba O O O O Ba O O O Ba O Ba Nb O Ba Nb O", "tags": "1110001011101001010110000001010001111000110010010101001010110110100101012222112221122111111211222121212111221111211122122111122222122121222111221111111111111111111", "positions_angstrom": [[9.354, 5.252, 11.584], [8.904, 5.256, 10.01], [5.635, 9.02, 10.345], [1.648, 9.165, 5.766], [3.771, 7.743, 5.388], [7.476, 1.032, 6.029], [3.807, 2.653, 12.687], [8.667, 5.42, 8.442], [3.43, 5.529, 15.757], [3.543, 1.499, 13.728], [2.863, 5.816, 11.64], [5.131, 8.196, 6.175], [1.626, 9.155, 15.312], [7.151, 5.95, 8.322], [3.136, 3.356, 7.332], [3.64, 6.005, 14.165], [9.757, 3.975, 6.42], [8.293, 4.403, 12.416], [4.71, 3.02, 7.304], [4.033, 2.312, 11.11], [1.973, 4.199, 9.64], [0.182, 9.459, 6.382], [2.316, 7.725, 6.085], [6.136, 0.165, 8.052], [9.752, 8.157, 6.045], [8.655, 4.036, 7.609], [6.038, 0.501, 6.492], [3.206, 10.05, 11.224], [9.465, 2.635, 5.615], [1.917, 4.523, 11.271], [4.958, 1.707, 6.366], [1.26, 6.576, 5.665], [10.224, 6.617, 6.23], [4.114, 8.828, 11.002], [6.438, 3.506, 10.959], [5.42, 2.447, 10.347], [8.497, 1.48, 11.898], [5.891, 5.716, 7.334], [1.317, 1.88, 8.633], [0.708, 3.971, 7.137], [6.434, 10.25, 9.604], [3.055, 6.815, 12.915], [0.189, 0.71, 8.792], [9.818, 6.382, 7.801], [9.304, 9.508, 12.148], [0.458, 9.828, 7.958], [9.933, 0.17, 5.666], [6.111, 1.017, 10.499], [9.016, 1.282, 6.383], [2.389, 3.459, 12.396], [6.062, 6.858, 6.16], [10.377, 0.486, 10.35], [9.345, 1.273, 8.003], [4.539, 5.926, 8.225], [3.56, 7.644, 10.022], [2.402, 7.455, 7.695], [9.19, 6.827, 12.005], [9.585, 5.311, 5.492], [0.894, 7.824, 14.687], [1.705, 7.636, 13.224], [4.741, 8.423, 7.746], [4.283, 7.886, 12.429], [8.86, 8.134, 12.906], [5.104, 2.772, 8.848], [8.938, 0.172, 11.084], [5.697, 9.625, 5.669], [1.774, 3.389, 8.202], [0.388, 4.827, 11.65], [5.662, 4.224, 6.734], [4.863, 4.957, 16.361], [3.788, 7.325, 8.502], [8.01, 9.997, 9.915], [4.849, 5.516, 23.927], [8.349, 10.768, 23.946], [6.599, 2.851, 22.831], [8.349, 1.736, 22.553], [3.423, 10.561, 20.143], [3.056, 8.089, 20.746], [6.601, 9.474, 24.315], [4.85, 4.262, 22.343], [8.353, 9.517, 22.36], [6.572, 7.259, 16.908], [4.776, 9.408, 15.644], [6.597, 6.663, 24.36], [6.596, 1.417, 24.367], [3.161, 11.062, 17.346], [6.617, 2.959, 20.707], [4.869, 4.054, 20.181], [4.792, 9.111, 20.262], [5.16, 6.288, 17.882], [6.623, 8.192, 20.738], [4.849, 1.735, 22.545], [8.265, 4.453, 20.126], [10.114, 2.01, 19.083], [4.848, 10.77, 23.942], [1.349, 1.736, 22.546], [1.349, 5.517, 23.933], [6.84, 1.68, 18.948], [4.851, 9.515, 22.359], [6.487, 9.264, 17.287], [8.348, 5.515, 23.931], [7.572, 3.013, 14.482], [3.099, 1.42, 24.363], [9.382, 5.805, 19.419], [6.248, 10.308, 19.442], [1.708, 8.691, 18.338], [3.101, 8.105, 22.84], [10.096, 4.224, 24.306], [6.431, 5.192, 19.233], [8.232, 8.871, 18.206], [2.901, 1.682, 19.051], [1.513, 9.375, 20.17], [10.102, 9.476, 24.316], [8.287, 9.284, 20.124], [10.144, 8.569, 20.617], [6.783, 11.414, 17.107], [8.35, 6.991, 22.547], [10.098, 2.854, 22.835], [3.385, 6.896, 16.66], [10.1, 8.107, 22.841], [3.101, 6.664, 24.36], [8.633, 11.224, 19.716], [1.068, 11.266, 19.706], [9.987, 3.286, 20.649], [4.706, 8.443, 18.291], [3.1, 4.224, 24.298], [1.344, 4.263, 22.349], [10.1, 1.419, 24.367], [3.099, 2.853, 22.829], [8.348, 4.264, 22.346], [1.501, 3.036, 18.328], [10.099, 6.664, 24.361], [1.351, 6.988, 22.547], [10.31, 1.599, 17.167], [1.349, 9.514, 22.359], [6.046, 9.478, 14.12], [1.349, 10.77, 23.942], [6.6, 8.106, 22.839], [6.598, 4.222, 24.3], [2.982, 9.094, 16.877], [7.402, 9.372, 15.42], [3.166, 3.012, 20.665], [4.85, 6.989, 22.542], [3.099, 9.476, 24.313], [0.706, 2.076, 14.724], [4.872, 2.282, 15.865], [8.948, 0.865, 15.358], [6.441, 11.295, 13.5], [7.247, 8.097, 13.067], [2.496, 4.212, 15.845], [5.193, 3.405, 13.188], [9.087, 6.525, 16.965], [3.877, 5.511, 19.309], [8.302, 3.077, 18.607], [4.884, 2.529, 18.721], [1.381, 5.371, 19.993], [10.02, 4.188, 16.257], [6.175, 5.962, 11.61], [0.868, 3.074, 16.257], [9.831, 8.221, 14.213], [1.538, 10.766, 13.013], [7.11, 2.64, 12.836], [0.859, 6.572, 15.606]]}, "run_times": ["melt and quench of 2 cells with the learned potential PET-MAD, 64 runs (163 atoms): 2,901 to 10,385 s each on 4 vCPUs (AMD EPYC, Intel Xeon).", "r²SCAN relaxation, 127 runs (163 atoms): 127 to 1,508 s each on 16 vCPUs (AMD EPYC, Intel Xeon).", "HSE06 single point, 4 runs (163 atoms): 476 to 915 s each on 16 vCPUs (AMD EPYC, Intel Xeon)."]}